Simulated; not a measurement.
{"formula": "InBS2", "space_group": "R-3m", "property": "spin–orbit splittings at the band edges", "method": {"name": "r²SCAN with spin–orbit coupling", "program": "dft", "known_error": "In our tests on 11 semiconductors with no atom heavier than tellurium, r²SCAN's split-off energies were typically 5% under the measured ones (in Carrier and Wei, arXiv:cond-mat/0403409), while its gaps are usually too narrow, and its spin splittings have had only one test against measurement (Sakano et al., arXiv:1205.3005)."}, "notes": ["The bands, and so the gap, were made self-consistent with spin–orbit coupling, with no atom moved.", "The crystal has an inversion, which with time reversal keeps every level twofold, so no band's spins are split.", "Coordinates of k are in the reciprocal axes of the conventional cell.", "The remaining notes are on the crystal's structure and ground state.", "The gap in r²SCAN is typically 20 to 30% too narrow, by our tests."], "structure": {"cell": {"a": 9.951, "c": 17.533}, "sites": [["In", "18h", 0.1374, 0.8626, 0.0829], ["B", "18h", 0.1022, 0.8978, 0.2948], ["S", "18h", 0.1068, 0.8932, 0.7392], ["S", "18h", 0.1246, 0.8754, 0.4064]], "relaxed_in": "r²SCAN", "starting_structure": "a calculated one from the Alexandria database"}, "values": {"r²SCAN_gap_without_the_coupling_eV": 1.89, "r²SCAN_gap_with_the_coupling_eV": 1.86, "valence_top_at": "near k = (0, 0.4, 0.35)", "conduction_bottom_at": "near k = (0.1, 0.1, 0)", "valence_spin_splitting_meV": 0, "valence_spin_splitting_coefficient_α_eV_Å": 0, "conduction_spin_splitting_meV": 0, "conduction_spin_splitting_coefficient_α_eV_Å": 0}, "ground_state": {"method": "r²SCAN", "program": "dft", "energy_above_hull_meV_per_atom": 160, "magnetic_order": "none"}, "notes_on_the_results": {"notes": ["Without the coupling, neither edge is a threefold level that lies clear of the other bands, so no split-off energy is given."]}, "run_times": {"this_property": ["r²SCAN+SOC single point with band energies (24 atoms, 3×3×3 k-mesh, with a search for the band edges over many further k-points): 14 s on 16 vCPUs (AMD EPYC)."]}}